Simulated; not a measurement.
{"series": "Core levels after a step on several surfaces: first Hf(NMe₂)₄ binds at X–H and loses NMe₂ as HNMe₂; and in this step H₂O replaces the grafted group's NMe₂ with OH, releasing HNMe₂", "what_changes": "the surface", "about": "These values are gathered from the members' own records, and the series may have further members that aren't given here. A pair of members is compared in the methods that have both. The methods disagree on it if two put it in opposite orders, each by more than any stated margin, and it's otherwise too close to tell if one is within that margin. Signs are counted likewise. A percentage is null where the mean size is within the margin. Agreement between methods doesn't show that they're right.", "quantities": [{"quantity": "Hf 4f7/2 binding energy from the clean face's vacuum level, in eV", "methods_and_checks": ["Plane-wave PAW DFT in VASP 6.6.1, as the difference of total energies with and without a core hole, corrected on a surface for the hole's periodic images. Each functional takes the same structure, which r²SCAN+rVV10 in our DFT code relaxed, mostly from a learned potential's proposal. Each element's binding energies are tied to one measured line, so the functionals' agreement on their size shows little, and it's their changes between members that test them. The runs have a frozen core, and on our test molecules r²SCAN's 2p shifts of Al, Si, P and S were on average 6 to 7% larger than all-electron PySCF's, by up to 0.6 eV, and some metals' were off by as large a share or more. A small shift whose initial- and final-state parts nearly cancel can be off by a larger one. A member with unlike atoms of an element gives the sort that its note names. Unless the quantity names an element, that atom can be of another element from one member to the next, as the one that binds comes first. Outside metals each face has its own zero, its vacuum level, so a change of binding energy between faces includes that of their potentials, and spectra wouldn't show it as it stands. Members can differ in their site and coverage, and their own records have the known errors."], "members": [{"member": "amorphous HfO₂ with 6.7 OH per nm²", "note": "4f7/2 of Hf in C4H13HfN2O, bonded to 2 N and O, and to 2 O of the surface; its sort is unchecked against measurements", "r²SCAN": 20.3, "HSE06": 20.3, "PBEsol": 19.98}, {"member": "amorphous InGaZnO₄ with 6.9 OH per nm²", "note": "4f7/2 of Hf in C4H13HfN2O, bonded to O and 2 N, and to 2 O of the surface; its own record has a doubt; its sort is unchecked against measurements", "r²SCAN": 20.69, "HSE06": 20.72, "PBEsol": 20.32}, {"member": "hydroxylated hexagonal La₂O₃(0001), with 10.0 OH per nm²", "note": "4f7/2 of Hf in C4H13HfN2O, bonded to O and 2 N, and to 3 O of the surface; its own record has a doubt; its sort is unchecked against measurements. Its energy was slow to settle, as La₂O₃'s is without a hole too.", "r²SCAN": 18.88, "HSE06": 18.87, "PBEsol": 18.57}, {"member": "hydroxylated monoclinic HfO₂(-111), with 2.3 terminal OH and 2.3 bridging OH per nm²", "note": "4f7/2 of Hf in C4H13HfN2O, bonded to O and 2 N, and to 2 O of the surface; its sort is unchecked against measurements", "r²SCAN": 20.94, "HSE06": 20.92, "PBEsol": 20.62}, {"member": "hydroxylated monoclinic HfO₂(001), with 7.6 bridging OH per nm²", "note": "4f7/2 of Hf in C4H13HfN2O, bonded to 2 N and O, and to 3 O of the surface; its sort is unchecked against measurements", "r²SCAN": 20.78, "HSE06": 20.78, "PBEsol": 20.42}, {"member": "hydroxylated monoclinic ZrO₂(-111), with 4.5 bridging OH per nm²", "note": "4f7/2 of Hf in C4H13HfN2O, bonded to 2 N and O, and to 2 O of the surface; its sort is unchecked against measurements", "r²SCAN": 20.36, "HSE06": 20.34, "PBEsol": 20.07}, {"member": "hydroxylated monoclinic ZrO₂(001), with 7.5 bridging OH per nm²", "note": "4f7/2 of Hf in C4H13HfN2O, bonded to 2 N and O, and to 3 O of the surface; its sort is unchecked against measurements", "r²SCAN": 20.66, "HSE06": 20.67, "PBEsol": 20.3}], "agreement": {"margin": 0.1, "all methods": {"on_each_member's_sign": {"agree": 7, "disagree": 0}, "on_each_pair's_order": {"agree": 18, "disagree": 0, "too_close_to_tell": 3}}, "HSE06 against r²SCAN": {"on_each_member's_sign": {"agree": 7, "disagree": 0}, "on_each_pair's_order": {"agree": 18, "disagree": 0, "too_close_to_tell": 3}, "mean_difference": -0.00143, "mean_absolute_difference_as_percent_of_the_mean_size": 0.1, "mean_absolute_difference_in_changes_between_members_as_percent_of_their_mean_size": 2.9}, "PBEsol against r²SCAN": {"on_each_member's_sign": {"agree": 7, "disagree": 0}, "on_each_pair's_order": {"agree": 18, "disagree": 0, "too_close_to_tell": 3}, "mean_difference": -0.333, "mean_absolute_difference_as_percent_of_the_mean_size": 1.6, "mean_absolute_difference_in_changes_between_members_as_percent_of_their_mean_size": 5.1}}}, {"quantity": "N 1s binding energy from the clean face's vacuum level, in eV", "methods_and_checks": ["Plane-wave PAW DFT in VASP 6.6.1, as the difference of total energies with and without a core hole, corrected on a surface for the hole's periodic images. Each functional takes the same structure, which r²SCAN+rVV10 in our DFT code relaxed, mostly from a learned potential's proposal. Each element's binding energies are tied to one measured line, so the functionals' agreement on their size shows little, and it's their changes between members that test them. The runs have a frozen core, and on our test molecules r²SCAN's 2p shifts of Al, Si, P and S were on average 6 to 7% larger than all-electron PySCF's, by up to 0.6 eV, and some metals' were off by as large a share or more. A small shift whose initial- and final-state parts nearly cancel can be off by a larger one. A member with unlike atoms of an element gives the sort that its note names. Unless the quantity names an element, that atom can be of another element from one member to the next, as the one that binds comes first. Outside metals each face has its own zero, its vacuum level, so a change of binding energy between faces includes that of their potentials, and spectra wouldn't show it as it stands. Members can differ in their site and coverage, and their own records have the known errors."], "members": [{"member": "amorphous HfO₂ with 6.7 OH per nm²", "note": "1s of N in C4H13HfN2O, bonded to 2 C and Hf, and to Hf of the surface; its sort is unchecked against measurements", "r²SCAN": 402.52, "HSE06": 402.62, "PBEsol": 402.66}, {"member": "amorphous InGaZnO₄ with 6.9 OH per nm²", "note": "1s of N in C4H13HfN2O, bonded to 2 C and Hf, and to Ga of the surface; its own record has a doubt; its sort is unchecked against measurements", "r²SCAN": 403.6, "HSE06": 403.76, "PBEsol": 403.72}, {"member": "hydroxylated hexagonal La₂O₃(0001), with 10.0 OH per nm²", "note": "1s of N in C4H13HfN2O, bonded to 2 C and Hf; its own record has a doubt; its sort is unchecked against measurements. Its energy was slow to settle, as La₂O₃'s is without a hole too.", "r²SCAN": 400.92, "HSE06": 400.98, "PBEsol": 401.07}, {"member": "hydroxylated monoclinic HfO₂(-111), with 2.3 terminal OH and 2.3 bridging OH per nm²", "note": "1s of N in C4H13HfN2O, bonded to 2 C and Hf, and to Hf of the surface; its sort is unchecked against measurements", "r²SCAN": 403.16, "HSE06": 403.25, "PBEsol": 403.31}, {"member": "hydroxylated monoclinic HfO₂(001), with 7.6 bridging OH per nm²", "note": "1s of N in C4H13HfN2O, bonded to 2 C and Hf; its sort is unchecked against measurements", "r²SCAN": 402.46, "HSE06": 402.5, "PBEsol": 402.61}, {"member": "hydroxylated monoclinic ZrO₂(-111), with 4.5 bridging OH per nm²", "note": "1s of N in C4H13HfN2O, bonded to 2 C and Hf, and to Zr of the surface; its sort is unchecked against measurements", "r²SCAN": 402.65, "HSE06": 402.75, "PBEsol": 402.83}, {"member": "hydroxylated monoclinic ZrO₂(001), with 7.5 bridging OH per nm²", "note": "1s of N in C4H13HfN2O, bonded to 2 C and Hf; its sort is unchecked against measurements", "r²SCAN": 402.34, "HSE06": 402.39, "PBEsol": 402.5}], "agreement": {"margin": 0.1, "all methods": {"on_each_member's_sign": {"agree": 7, "disagree": 0}, "on_each_pair's_order": {"agree": 20, "disagree": 0, "too_close_to_tell": 1}}, "HSE06 against r²SCAN": {"on_each_member's_sign": {"agree": 7, "disagree": 0}, "on_each_pair's_order": {"agree": 20, "disagree": 0, "too_close_to_tell": 1}, "mean_difference": 0.0857, "mean_absolute_difference_as_percent_of_the_mean_size": 0.0, "mean_absolute_difference_in_changes_between_members_as_percent_of_their_mean_size": 5.1}, "PBEsol against r²SCAN": {"on_each_member's_sign": {"agree": 7, "disagree": 0}, "on_each_pair's_order": {"agree": 20, "disagree": 0, "too_close_to_tell": 1}, "mean_difference": 0.15, "mean_absolute_difference_as_percent_of_the_mean_size": 0.0, "mean_absolute_difference_in_changes_between_members_as_percent_of_their_mean_size": 2.2}}}, {"quantity": "O 1s binding energy from the clean face's vacuum level, in eV", "methods_and_checks": ["Plane-wave PAW DFT in VASP 6.6.1, as the difference of total energies with and without a core hole, corrected on a surface for the hole's periodic images. Each functional takes the same structure, which r²SCAN+rVV10 in our DFT code relaxed, mostly from a learned potential's proposal. Each element's binding energies are tied to one measured line, so the functionals' agreement on their size shows little, and it's their changes between members that test them. The runs have a frozen core, and on our test molecules r²SCAN's 2p shifts of Al, Si, P and S were on average 6 to 7% larger than all-electron PySCF's, by up to 0.6 eV, and some metals' were off by as large a share or more. A small shift whose initial- and final-state parts nearly cancel can be off by a larger one. A member with unlike atoms of an element gives the sort that its note names. Unless the quantity names an element, that atom can be of another element from one member to the next, as the one that binds comes first. Outside metals each face has its own zero, its vacuum level, so a change of binding energy between faces includes that of their potentials, and spectra wouldn't show it as it stands. Members can differ in their site and coverage, and their own records have the known errors."], "members": [{"member": "amorphous HfO₂ with 6.7 OH per nm²", "note": "1s of O in C4H13HfN2O, bonded to H and Hf; its sort is unchecked against measurements", "r²SCAN": 536.04, "HSE06": 536.03, "PBEsol": 536.09}, {"member": "amorphous InGaZnO₄ with 6.9 OH per nm²", "note": "1s of O in C4H13HfN2O, bonded to H and Hf; its own record has a doubt; its sort is unchecked against measurements", "r²SCAN": 536.13, "HSE06": 536.14, "PBEsol": 536.09}, {"member": "hydroxylated hexagonal La₂O₃(0001), with 10.0 OH per nm²", "note": "1s of O in C4H13HfN2O, bonded to H and Hf; its own record has a doubt; its sort is unchecked against measurements. Its energy was slow to settle, as La₂O₃'s is without a hole too.", "r²SCAN": 534.38, "HSE06": 534.32, "PBEsol": 534.4}, {"member": "hydroxylated monoclinic HfO₂(-111), with 2.3 terminal OH and 2.3 bridging OH per nm²", "note": "1s of O in C4H13HfN2O, bonded to H and Hf; its sort is unchecked against measurements", "r²SCAN": 536.71, "HSE06": 536.66, "PBEsol": 536.73}, {"member": "hydroxylated monoclinic HfO₂(001), with 7.6 bridging OH per nm²", "note": "1s of O in C4H13HfN2O, bonded to H and Hf, and to Hf of the surface; its sort is unchecked against measurements", "r²SCAN": 536.93, "HSE06": 536.94, "PBEsol": 536.92}, {"member": "hydroxylated monoclinic ZrO₂(-111), with 4.5 bridging OH per nm²", "note": "1s of O in C4H13HfN2O, bonded to H and Hf, and to Zr of the surface; its sort is unchecked against measurements", "r²SCAN": 536.85, "HSE06": 536.86, "PBEsol": 536.84}, {"member": "hydroxylated monoclinic ZrO₂(001), with 7.5 bridging OH per nm²", "note": "1s of O in C4H13HfN2O, bonded to H and Hf, and to Zr of the surface; its sort is unchecked against measurements", "r²SCAN": 536.72, "HSE06": 536.74, "PBEsol": 536.71}], "agreement": {"margin": 0.1, "all methods": {"on_each_member's_sign": {"agree": 7, "disagree": 0}, "on_each_pair's_order": {"agree": 18, "disagree": 0, "too_close_to_tell": 3}}, "HSE06 against r²SCAN": {"on_each_member's_sign": {"agree": 7, "disagree": 0}, "on_each_pair's_order": {"agree": 18, "disagree": 0, "too_close_to_tell": 3}, "mean_difference": -0.01, "mean_absolute_difference_as_percent_of_the_mean_size": 0.0, "mean_absolute_difference_in_changes_between_members_as_percent_of_their_mean_size": 3.9}, "PBEsol against r²SCAN": {"on_each_member's_sign": {"agree": 7, "disagree": 0}, "on_each_pair's_order": {"agree": 18, "disagree": 0, "too_close_to_tell": 3}, "mean_difference": 0.00286, "mean_absolute_difference_as_percent_of_the_mean_size": 0.0, "mean_absolute_difference_in_changes_between_members_as_percent_of_their_mean_size": 3.7}}}, {"quantity": "C 1s binding energy from the clean face's vacuum level, in eV", "methods_and_checks": ["Plane-wave PAW DFT in VASP 6.6.1, as the difference of total energies with and without a core hole, corrected on a surface for the hole's periodic images. Each functional takes the same structure, which r²SCAN+rVV10 in our DFT code relaxed, mostly from a learned potential's proposal. Each element's binding energies are tied to one measured line, so the functionals' agreement on their size shows little, and it's their changes between members that test them. The runs have a frozen core, and on our test molecules r²SCAN's 2p shifts of Al, Si, P and S were on average 6 to 7% larger than all-electron PySCF's, by up to 0.6 eV, and some metals' were off by as large a share or more. A small shift whose initial- and final-state parts nearly cancel can be off by a larger one. A member with unlike atoms of an element gives the sort that its note names. Unless the quantity names an element, that atom can be of another element from one member to the next, as the one that binds comes first. Outside metals each face has its own zero, its vacuum level, so a change of binding energy between faces includes that of their potentials, and spectra wouldn't show it as it stands. Members can differ in their site and coverage, and their own records have the known errors."], "members": [{"member": "amorphous HfO₂ with 6.7 OH per nm²", "note": "1s of C in C4H13HfN2O, bonded to 3 H and N; its sort is unchecked against measurements", "r²SCAN": 290.0, "HSE06": 290.05, "PBEsol": 289.92}, {"member": "amorphous InGaZnO₄ with 6.9 OH per nm²", "note": "1s of C in C4H13HfN2O, bonded to 3 H and N; its own record has a doubt; its sort is unchecked against measurements", "r²SCAN": 290.57, "HSE06": 290.64, "PBEsol": 290.5}, {"member": "hydroxylated hexagonal La₂O₃(0001), with 10.0 OH per nm²", "note": "1s of C in C4H13HfN2O, bonded to 3 H and N; its own record has a doubt; its sort is unchecked against measurements. Its energy was slow to settle, as La₂O₃'s is without a hole too.", "r²SCAN": 288.96, "HSE06": 288.99, "PBEsol": 288.89}, {"member": "hydroxylated monoclinic HfO₂(-111), with 2.3 terminal OH and 2.3 bridging OH per nm²", "note": "1s of C in C4H13HfN2O, bonded to 3 H and N; its sort is unchecked against measurements", "r²SCAN": 290.28, "HSE06": 290.33, "PBEsol": 290.22}, {"member": "hydroxylated monoclinic HfO₂(001), with 7.6 bridging OH per nm²", "note": "1s of C in C4H13HfN2O, bonded to 3 H and N; its sort is unchecked against measurements", "r²SCAN": 290.55, "HSE06": 290.57, "PBEsol": 290.51}, {"member": "hydroxylated monoclinic ZrO₂(-111), with 4.5 bridging OH per nm²", "note": "1s of C in C4H13HfN2O, bonded to 3 H and N; its sort is unchecked against measurements", "r²SCAN": 290.07, "HSE06": 290.1, "PBEsol": 290.02}, {"member": "hydroxylated monoclinic ZrO₂(001), with 7.5 bridging OH per nm²", "note": "1s of C in C4H13HfN2O, bonded to 3 H and N; its sort is unchecked against measurements", "r²SCAN": 290.45, "HSE06": 290.48, "PBEsol": 290.42}], "agreement": {"margin": 0.1, "all methods": {"on_each_member's_sign": {"agree": 7, "disagree": 0}, "on_each_pair's_order": {"agree": 17, "disagree": 0, "too_close_to_tell": 4}}, "HSE06 against r²SCAN": {"on_each_member's_sign": {"agree": 7, "disagree": 0}, "on_each_pair's_order": {"agree": 18, "disagree": 0, "too_close_to_tell": 3}, "mean_difference": 0.04, "mean_absolute_difference_as_percent_of_the_mean_size": 0.0, "mean_absolute_difference_in_changes_between_members_as_percent_of_their_mean_size": 3.3}, "PBEsol against r²SCAN": {"on_each_member's_sign": {"agree": 7, "disagree": 0}, "on_each_pair's_order": {"agree": 17, "disagree": 0, "too_close_to_tell": 4}, "mean_difference": -0.0571, "mean_absolute_difference_as_percent_of_the_mean_size": 0.0, "mean_absolute_difference_in_changes_between_members_as_percent_of_their_mean_size": 3.6}}}, {"quantity": "shift from the substrate's own line, of a surface atom that the species has changed, in eV", "methods_and_checks": ["Plane-wave PAW DFT in VASP 6.6.1, as the difference of total energies with and without a core hole, corrected on a surface for the hole's periodic images. Each functional takes the same structure, which r²SCAN+rVV10 in our DFT code relaxed, mostly from a learned potential's proposal. Each element's binding energies are tied to one measured line, so the functionals' agreement on their size shows little, and it's their changes between members that test them. The runs have a frozen core, and on our test molecules r²SCAN's 2p shifts of Al, Si, P and S were on average 6 to 7% larger than all-electron PySCF's, by up to 0.6 eV, and some metals' were off by as large a share or more. A small shift whose initial- and final-state parts nearly cancel can be off by a larger one. A member with unlike atoms of an element gives the sort that its note names. Unless the quantity names an element, that atom can be of another element from one member to the next, as the one that binds comes first. Outside metals each face has its own zero, its vacuum level, so a change of binding energy between faces includes that of their potentials, and spectra wouldn't show it as it stands. Members can differ in their site and coverage, and their own records have the known errors."], "members": [{"member": "amorphous HfO₂ with 6.7 OH per nm²", "note": "1s of surface O bonded to Hf, and to Hf of the species; its sort is unchecked against measurements", "r²SCAN": 0.1, "HSE06": 0.09, "PBEsol": 0.08}, {"member": "amorphous InGaZnO₄ with 6.9 OH per nm²", "note": "1s of surface O bonded to Ga, and to Hf of the species; its own record has a doubt; its sort is unchecked against measurements", "r²SCAN": 0.54, "HSE06": 0.56, "PBEsol": 0.51}, {"member": "hydroxylated hexagonal La₂O₃(0001), with 10.0 OH per nm²", "note": "1s of surface O bonded to 2 La, and to Hf of the species; its own record has a doubt; its sort is unchecked against measurements. Its energy was slow to settle, as La₂O₃'s is without a hole too.", "r²SCAN": 0.33, "HSE06": 0.34, "PBEsol": 0.26}, {"member": "hydroxylated monoclinic HfO₂(-111), with 2.3 terminal OH and 2.3 bridging OH per nm²", "note": "4f7/2 of surface Hf bonded to 6 O, and to N of the species; its sort is unchecked against measurements", "r²SCAN": 0.01, "HSE06": 0.03, "PBEsol": 0.0}, {"member": "hydroxylated monoclinic HfO₂(001), with 7.6 bridging OH per nm²", "note": "1s of surface O bonded to 2 Hf, and to Hf of the species; its sort is unchecked against measurements", "r²SCAN": -0.45, "HSE06": -0.46, "PBEsol": -0.45}, {"member": "hydroxylated monoclinic ZrO₂(-111), with 4.5 bridging OH per nm²", "note": "3d5/2 of surface Zr bonded to 6 O, and to O of the species; its own record has a doubt; its sort is unchecked against measurements. Its energy was slow to settle, probably as electrons drifted into a level that the hole pulls down, so every functional's value may include some or all of that transfer.", "HSE06": 0.35, "PBEsol": 0.27}, {"member": "hydroxylated monoclinic ZrO₂(001), with 7.5 bridging OH per nm²", "note": "1s of surface O bonded to 2 Zr, and to Hf of the species; its sort is unchecked against measurements", "r²SCAN": -0.37, "HSE06": -0.38, "PBEsol": -0.37}]}]}